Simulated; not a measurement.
{"formula": "Hg2Cd2ZnSe5", "space_group": "I-4m2", "property": "band gap under pressure", "method": {"name": "r²SCAN+rVV10, from cells of slightly less and more volume with the shape and atoms relaxed, at 0 K", "program": "dft", "known_error": "In our tests of r²SCAN on nine mostly stiff crystals without moments, the gap's dE/d ln V was on average 1.0 eV from the measured one and its dE/dP 7 meV per GPa, though a soft crystal's error per GPa can be many times that."}, "notes": ["The remaining notes are on the crystal's structure and ground state.", "The ground state's two gaps alone don't show whether spin–orbit coupling has inverted the bands."], "caution": "Some of these results are doubtful; see the notes after them.", "values": {"gap_slope_with_pressure_meV_per_GPa": 31.5, "gap_slope_with_log_volume_eV": -1.77, "least_direct_gap_slope_with_log_volume_eV": -1.77, "hydrostatic_bulk_modulus_GPa": 56.2}, "structure": {"cell": {"a": 4.239, "c": 30.438}, "sites": [["Hg", "4e", 0, 0, 0.1977], ["Cd", "4e", 0, 0, 0.406], ["Zn", "2a", 0, 0, 0], ["Se", "2c", 0, 0.5, 0.25], ["Se", "4f", 0, 0.5, 0.0424], ["Se", "4f", 0, 0.5, 0.6452]], "relaxed_in": "r²SCAN+rVV10", "starting_structure": "a calculated one, made by putting other elements into a structure from the Materials Project or the Crystallography Open Database and relaxing it with the learned potential PET-OMat"}, "ground_state": {"method": "r²SCAN+rVV10", "program": "dft", "energy_above_hull_meV_per_atom": 23, "band_gap_eV": 0.28, "band_gap_with_spin_orbit_eV": 0.19, "magnetic_order": "none"}, "notes_on_the_results": {"notes": ["With 1% less and more volume (steps of 0.01 in ln V), and the shape and atoms relaxed, the pressure changes by +0.57 and −0.55 GPa, which is a bulk modulus of 56.2 GPa. Each 1% of volume changes a by 0.36% and c by 0.28%.", "The r²SCAN+rVV10 gap changes by +18 meV when squeezed and by −18 meV when stretched, so dE/d ln V is −1.77 eV and dE/dP is 31.5 meV per GPa.", "The gap stays direct, so the least direct gap has nearly the same slope.", "Spin–orbit coupling may invert the bands, and these values, which leave it out, could then be far off.", "The remaining notes are on the crystal's structure and ground state.", "In r²SCAN+rVV10, a gap as narrow as this crystal's is often half the real one, or less."]}, "run_times": {"this_property": ["r²SCAN+rVV10 relaxation in a fixed cell, 5 runs (10 atoms, 243 k-points): from 21 s (1 step) to 34 s (2 steps) on 16 vCPUs (AMD EPYC), summing to 2.3 min.", "r²SCAN+rVV10 single point with band energies, 3 runs (10 atoms, 81 k-points, bands at 60 k-points): 13 to 23 s each on 16 vCPUs (AMD EPYC), summing to 57 s.", "Together these used 52 vCPU-minutes."]}}